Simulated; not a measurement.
{"series": "The hops that limit the travel of guests between the sites in 4H-SiC, at the charge +3", "what_changes": "the guest", "about": "These values are gathered from the members' own records, and the series may have further members that aren't given here. A pair of members is compared in the methods that have both. The methods disagree on it if two put it in opposite orders, each by more than any stated margin, and it's otherwise too close to tell if one is within that margin. Signs are counted likewise. A percentage is null where the mean size is within the margin. Agreement between methods doesn't show that they're right.", "quantities": [{"quantity": "the migration volume, in Å³", "methods_and_checks": ["Plane-wave PAW DFT, from supercells' stresses, with each method on its own lattice. This kind missed its check against measurements. The main methods missed five measured migration volumes, all small, by 93% of their mean size on average. Only one was in a host with a gap, germanium, where r²SCAN has the right sign but over twice the size. No saddle's anisotropy was checked. A migration volume can depend on the supercell's size, mostly in oxides and Ge. In r²SCAN a larger supercell changed 13 of 77 migration volumes by over 10% and 0.5 Å³, with a median of 19% among those. Ten of them were among the 32 in oxides, and two among the five in Ge."], "members": [{"member": "an interstitial Al", "r²SCAN": 1.4, "HSE06": 1.4, "PBEsol": 1.4}, {"member": "an interstitial As", "note": "The atom that moves most is Si. In its lowest form the added As has taken a site of C, and the lattice nearby has made room for the C that it ousted.", "r²SCAN": -10.5, "HSE06": -10.9, "PBEsol": -10.1}, {"member": "an interstitial B", "r²SCAN": 3.9, "HSE06": 3.8, "PBEsol": 3.4}, {"member": "an interstitial Ga", "note": "In its lowest form the added Ga has taken a site of Si, and the atom between the sites is the Si that it ousted.", "r²SCAN": 1.7, "HSE06": 1.6, "PBEsol": 1.6}, {"member": "an interstitial La", "note": "In its lowest form the added La has taken a site of Si, and the atom between the sites is the Si that it ousted.", "r²SCAN": -2.0, "HSE06": -2.2, "PBEsol": -2.1}, {"member": "an interstitial P", "note": "In its lowest form the added P has taken a site of C, and the lattice nearby has made room for the C that it ousted."}, {"member": "an interstitial Sb", "note": "The atom that moves most is Si. In its lowest form the added Sb has taken a site of Si, and the atom between the sites is the Si that it ousted.", "r²SCAN": 2.1, "HSE06": 1.8, "PBEsol": 1.8}]}]}